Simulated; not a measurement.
{"formula": "Sr2Co(OH)6", "space_group": "P2_1/c", "property": "magnetic ground state among collinear orders", "method": {"name": "r²SCAN+U (U = 2.3 eV on Co)", "program": "dft", "known_error": "On oxides and halides with a U in our tests, it told rightly whether a magnet has a net moment or is an antiferromagnet in 158 of 184, missed measured ordered moments by 0.3 μB on average, and gave an order to 10 of 11 that really have none. Its competing phases and elements may have used one too. Put on one zero, their energies agreed within 0.13 meV per atom in nine of ten, but about one magnetic run in fifty ended in another state."}, "notes": ["The moments are spins alone, and a site's is that within a sphere whose radius is about 0.4 of its atom's shortest bond.", "In our tests on oxides, the gap in r²SCAN with a U missed measured ones by 0.5 eV on average, and was about as often too wide as too narrow."], "caution": "Some of these results are doubtful; see the notes after them.", "values": {"magnetic_order": "antiferromagnetic", "kind_of_order_is_decided_in_this_method": true, "net_moment_μB_per_formula_unit": 0.0, "site_moments_μB": {"Co": [2.6, -2.6]}, "list_of_orders": [{"order": "the ground state's order (spins opposed in none of the Co–Co pairs at 5.73 Å, all at 5.83 Å and none at 6.18 Å)", "energy_meV_per_magnetic_atom": -1.0}, {"order": "spins opposed in all of the Co–Co pairs at 5.73 Å, half at 5.83 Å and all at 6.18 Å", "energy_meV_per_magnetic_atom": -0.9}, {"order": "spins opposed in all of the Co–Co pairs at 5.73 Å, all at 5.83 Å and none at 6.18 Å", "energy_meV_per_magnetic_atom": -0.8}, {"order": "spins opposed in none of the Co–Co pairs at 5.73 Å, half at 5.83 Å and all at 6.18 Å", "energy_meV_per_magnetic_atom": -0.8}, {"order": "parallel spins", "energy_meV_per_magnetic_atom": 0}]}, "structure": {"cell": {"a": 5.726, "b": 6.175, "c": 9.884, "beta": 125.07}, "sites": [["Sr", "4e", 0.2804, 0.0743, 0.7472], ["Co", "2a", 0, 0, 0], ["O", "4e", 0.1438, 0.0295, 0.2494], ["O", "4e", 0.2209, 0.7158, 0.0489], ["O", "4e", 0.3726, 0.2047, 0.0524], ["H", "4e", 0.2993, 0.5722, 0.8128], ["H", "4e", 0.2768, 0.1854, 0.4672], ["H", "4e", 0.3066, 0.7111, -0.0114]], "relaxed_in": "r²SCAN+U (U = 2.3 eV on Co)", "starting_structure": "a measured one from the Crystallography Open Database"}, "ground_state": {"method": "r²SCAN+U", "program": "dft", "energy_above_hull_meV_per_atom": 0}, "notes_on_the_results": {"notes": ["By their coarse meshes of k-points, the list's energies can be several meV off.", "Spins are parallel out to 5.73 Å, and opposed in all of the Co–Co pairs at 5.83 Å and in all at 5.85 Å. The spins form alternating (001) layers, 4.0 Å apart.", "This is the lowest state found from nine collinear starts. The list's distances and energies, per Co, are from rougher runs with fewer k-points, on the structure relaxed from parallel spins. With the full k-points, and relaxed only where that promised a gain, this state lies 1.0 meV per Co below parallel spins. Relaxing this order promised next to no gain, so its structure is the one to which the parallel start relaxed. The list leaves out further states, from −0.6 up.", "The electrons with a U may settle in several states, and this is the lowest that a search found in this cell."]}}